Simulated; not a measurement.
{"formula": "HfGeBr6", "space_group": "C2/m", "property": "effective masses", "method": {"name": "r²SCAN+rVV10 without spin–orbit coupling or phonons, as the bare bands' conductivity masses, averaged over each edge's carriers at 300 K", "program": "The DFT code and BoltzTraP2 26.3.1", "known_error": "In our tests against HSE06 with spin–orbit coupling, r²SCAN's mean masses were 8% off for the electrons of 12 semiconductors and 13% off for the holes of nine, which were mostly too light."}, "notes": ["A carrier's mass is the harmonic mean over directions.", "The distance to the next band is the least at one k-point, among the states within 0.1 eV of the edge.", "Coordinates of k are in the reciprocal axes of the conventional cell.", "The remaining notes are on the crystal's structure and ground state.", "The gap of a halide in r²SCAN+rVV10 is typically 25 to 35% too narrow, by our tests."], "structure": {"cell": {"a": 6.68, "b": 11.508, "c": 6.654, "beta": 108.04}, "sites": [["Hf", "2a", 0, 0, 0], ["Ge", "2d", 0, 0.5, 0.5], ["Br", "4i", 0.2443, 0, 0.7636], ["Br", "8j", 0.2342, 0.1602, 0.2403]], "relaxed_in": "r²SCAN+rVV10", "starting_structure": "a calculated one from the Alexandria database"}, "values": {"electron_mass_mₑ": 0.8, "electron_masses_by_direction_mₑ": {"along [10−1]": 0.36, "along [101]": 1.1, "along b": 17}, "electron_mass_within_layers_mₑ": 0.54, "electron_density_of_states_mass_mₑ": 3.3, "effective_density_of_conduction_states_at_300_K_per_cm3": 1.5e+20, "conduction_bottom_at": "near k = (0.53, 0.08, 0.03)", "distance_to_the_next_conduction_band_eV": 0.05, "hole_mass_mₑ": 0.53, "hole_masses_by_direction_mₑ": {"at 2° from [101]": 0.26, "along [10−1]": 0.63, "along b": 3.2}, "hole_mass_within_layers_mₑ": 0.37, "hole_density_of_states_mass_mₑ": 0.82, "effective_density_of_valence_states_at_300_K_per_cm3": 1.9e+19, "valence_top_at": "zone-boundary point k = (0, 0, 0.5)", "distance_to_the_next_valence_band_eV": 0.82}, "ground_state": {"method": "r²SCAN+rVV10", "program": "dft", "energy_above_hull_meV_per_atom": 52, "magnetic_order": "none"}, "notes_on_the_results": {"notes": ["The remaining notes are on the crystal's structure and ground state.", "The crystal lies 52 meV per atom above another structure of this formula, one from our own calculations in space group R3."]}, "run_times": {"this_property": ["r²SCAN+rVV10 single point with band energies, 5 runs (8 atoms, 36 k-points): from 10 s (bands at 77 k-points) to 14 s (bands at 320 k-points) on 16 vCPUs (Intel Xeon), summing to 60 s.", "r²SCAN+rVV10 single point with band energies (8 atoms, 36 k-points, bands at 1 k-point): 11 s on 4 vCPUs (Intel Xeon).", "BoltzTraP2, band interpolation and Boltzmann transport (8 atoms, 5 bands, 562 irreducible k-points): 9 s on 4 vCPUs (AMD EPYC).", "Together these used 17 vCPU-minutes."]}}